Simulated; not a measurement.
{"formula": "BaAgAuZn", "space_group": "R3m", "property": "relaxed structure and formation energy", "method": {"name": "r²SCAN", "program": "dft", "known_error": "On alloys and other crystals with few anions or none in our tests, it missed measured formation enthalpies by 0.05 eV per atom and volumes by 1.5% on average. Its competing phases and elements may have used any of our builds. Put on one zero, their energies agreed within 0.13 meV per atom in nine of ten, but about one magnetic run in fifty ended in another state."}, "notes": ["A learned potential took the relaxation's first steps, and DFT finished it. No distortion of lower symmetry was looked for, except any that an order of spins or orbitals brings, so the crystal may be unstable against one.", "The values with spin–orbit coupling rest on a further run, with no atom moved. All the others leave it out.", "The hull is built from a list of measured and predicted phases of these elements, in the same method. Most of those were relaxed by a learned potential and then loosely by DFT, which in a few left the potential's cell as it was.", "In our tests the cohesive energies of 22 transition metals missed by 0.4 eV per atom on average, and a compound carries its elements' errors in proportion.", "The states at the Fermi level are averaged over about 0.1 eV.", "The formation energy is relative to bcc Ba, fcc Ag, fcc Au and hcp Zn.", "Our list of phases has no other structure of this formula, so none was compared."], "values": {"formation_energy_eV_per_atom": -0.427, "energy_above_hull_meV_per_atom": 48, "cohesive_energy_eV_per_atom": 2.88, "band_gap_eV": 0.0, "states_at_fermi_level_per_eV_per_atom": 0.46, "unenhanced_sommerfeld_coefficient_mJ_per_K2_per_mol_of_atoms": 1.09, "density_g_per_cm3": 8.16, "volume_Å3_per_atom": 25.82, "magnetic_order": "none", "formation_energy_with_spin_orbit_eV_per_atom": -0.431, "band_gap_with_spin_orbit_eV": 0.0, "states_at_fermi_level_with_spin_orbit_per_eV_per_atom": 0.45, "dimensions_of_bonding": 3, "is_polar": true, "nearest_neighbours_Å": {"Au–Zn": 2.7, "Ag–Zn": 2.73, "Ba–Ag": 3.33}, "neighbours": {"Ba": "4 Ag (1 at 3.33 and 3 at 3.51 Å), 4 Au (1 at 3.38 and 3 at 3.47 Å) and 6 Zn (3 at 3.80 and 3 at 3.94 Å)", "Ag": "3 Zn at 2.73 Å, 3 Au at 2.88 Å and 4 Ba (1 at 3.33 and 3 at 3.51 Å)", "Au": "3 Zn at 2.70 Å, 3 Ag at 2.88 Å and 4 Ba (1 at 3.38 and 3 at 3.47 Å)", "Zn": "3 Au at 2.70 Å, 3 Ag at 2.73 Å and 6 Ba (3 at 3.80 and 3 at 3.94 Å) [icosahedron]"}, "lowest_mixture_of_other_formulas": [{"formula": "BaAgAu", "space_group": "P-6m2", "share_of_atoms": 0.577, "formation_energy_eV_per_atom": -0.58, "structure_is_from": "OQMD"}, {"formula": "BaAu2Zn3", "space_group": "Cmcm", "share_of_atoms": 0.173, "formation_energy_eV_per_atom": -0.493, "structure_is_from": "our own calculations"}, {"formula": "BaZn13", "space_group": "Fm-3c", "share_of_atoms": 0.135, "formation_energy_eV_per_atom": -0.216, "structure_is_from": "the Materials Project"}, {"formula": "BaAg3Zn2", "space_group": "Cmcm", "share_of_atoms": 0.115, "formation_energy_eV_per_atom": -0.225, "structure_is_from": "OQMD"}], "energy_above_that_mixture_meV_per_atom": 48}, "structure": {"cell": {"a": 4.607, "c": 16.858}, "sites": [["Ba", "3a", 0, 0, 0], ["Ag", "3a", 0, 0, 0.1976], ["Au", "3a", 0, 0, 0.7993], ["Zn", "3a", 0, 0, 0.4945]], "relaxed_in": "r²SCAN", "before_relaxation": {"source": "a calculated one from the Alexandria database", "space_group": "R3m", "cell": {"a": 4.678, "c": 16.866}, "sites": [["Ba", "3a", 0, 0, 0], ["Ag", "3a", 0, 0, 0.1985], ["Au", "3a", 0, 0, 0.7983], ["Zn", "3a", 0, 0, 0.4901]]}}, "notes_on_the_results": {"notes": ["No lower state came from starting with parallel spins."]}, "run_times": {"relaxation_and_ground_state": ["The learned potential PET-MAD, first guess at the structure, which DFT may not use (4 atoms): 11 s on 4 vCPUs (AMD EPYC).", "r²SCAN single point, 4 runs (4 atoms): from 7 s (320 k-points, light settings) to 13 s (320 k-points, spin-polarised, light settings) on 4 vCPUs (AMD EPYC), summing to 38 s.", "r²SCAN relaxation (4 atoms, 432 k-points, 4 steps): 19 s on 4 vCPUs (AMD EPYC).", "r²SCAN relaxation (4 atoms, 2,646 k-points, 5 steps): 17 s on 16 vCPUs (AMD EPYC).", "r²SCAN single point with band energies (4 atoms, 500 k-points, bands at 208 k-points): 20 s on 4 vCPUs (AMD EPYC).", "r²SCAN single point with density of states (4 atoms, 1,600 k-points): 35 s on 4 vCPUs (AMD EPYC).", "r²SCAN+SOC single point with density of states (4 atoms, 1,600 k-points): 25 s on 16 vCPUs (AMD EPYC).", "Together these used 19 vCPU-minutes."]}}